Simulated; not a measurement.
{"formula": "Mg2Pb", "space_group": "Fm-3m", "property": "the elastic constants, and the bulk, shear and Young's moduli", "method": {"name": "small strains, starting from the crystal as relaxed in optB86b-vdW", "program": "VASP 6.6.1", "run_in": "optB86b-vdW", "as_run": ["VASP strained the relaxed crystal, in optB86b-vdW."], "in_general": "The cell is strained slightly along each independent direction, its atoms are relaxed, and the elastic constants are read from the stresses, in the ground state's own method and magnetic order. The moduli are Hill's means for a dense polycrystal at 0 K. They say how a perfect crystal gives at first, and nothing of when it yields or breaks. Our DFT code, VASP or ABINIT gives the forces and stresses, and our own scripts fit the constants to them. Outside our DFT code they also relax the atoms, and they correct VASP's stress for its cutoff."}, "notes": ["VASP strained the relaxed crystal, in optB86b-vdW."], "structure": {"cell": {"a": 6.864}, "sites": [["Mg", "8c", 0.25, 0.25, 0.25], ["Pb", "4a", 0, 0, 0]], "relaxed_in": "optB86b-vdW", "starting_structure": "a measured one from the Crystallography Open Database"}, "values": {"bulk_modulus_in_GPa": 37, "shear_modulus_in_GPa": 25, "Young's_modulus_in_GPa": 61}, "notes_on_the_results": {"notes": ["Elastic constants in GPa (atoms relaxed under strains of about 2%): C₁₁ = 64.8, C₁₂ = 23.4, C₄₄ = 28.5.", "A polycrystal, by Hill's mean: bulk modulus 37.2 GPa, shear modulus 25.1 GPa, Young's modulus 61.5 GPa, Poisson's ratio 0.22."]}, "run_times": {"this_calculation": ["The learned potential PET-OMat, finite-difference Hessian to precondition DFT's relaxation, 2 runs (3 atoms): 9 s each on 4 vCPUs (AMD EPYC).", "VASP, optB86b-vdW relaxation in a fixed cell for the elastic constants, 2 runs (3 atoms, 15×15×15 k-mesh, 3 steps): 4.4 to 5.8 min each on 16 vCPUs.", "Together these used 2.7 vCPU-hours."]}}